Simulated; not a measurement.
{"formula": "Sc4SiN2S", "space_group": "P-6m2", "property": "plasma frequency and Fermi velocity", "method": {"name": "r²SCAN", "program": "The DFT code and BoltzTraP2 26.3.1", "known_error": "In our tests on 28 metals, its plasma frequencies missed the measured ones by 13% in the median and were mostly too high, most of all in the magnets Fe and FeSn, at 1.7 and 2.6 times the measured."}, "notes": ["BoltzTraP2 interpolated the bands from 400 irreducible k-points. The sums over the Fermi surface are at 300 K, without spin–orbit coupling. The plasma frequency is Drude's, unscreened. All electrons are taken to have one mean free path λ, which isn't calculated. Correlations that make electrons heavier are left out."], "values": {"plasma_frequency_eV": 3.4, "rms_fermi_velocity_1e5_m_per_s": 4.81, "resistivity_times_mean_free_path_1e-16_ohm_m2": 20.9, "lowest_plasma_frequency_eV": 0.85, "highest_plasma_frequency_eV": 4.12, "resistivity_times_mean_free_path_along_best_axis_1e-16_ohm_m2": 14.3, "resistivity_times_mean_free_path_along_worst_axis_1e-16_ohm_m2": 269}, "structure": {"cell": {"a": 3.297, "c": 12.521}, "sites": [["Sc", "2g", 0, 0, 0.3589], ["Sc", "2h", "1/3", "2/3", 0.1658], ["Si", "1a", 0, 0, 0], ["N", "2i", "2/3", "1/3", 0.2651], ["S", "1d", "1/3", "2/3", 0.5]], "relaxed_in": "r²SCAN", "starting_structure": "a calculated one from the Open Quantum Materials Database"}, "ground_state": {"method": "r²SCAN", "program": "dft", "energy_above_hull_meV_per_atom": 117, "magnetic_order": "none"}, "notes_on_the_results": {"notes": ["The plasma frequency is 4.12 eV in the ab plane and 0.85 along c, with a root mean square of 3.40. On their own k-mesh, these sums have 0.28 states per eV and atom at the Fermi level.", "The resistivity times λ is 14.3 × 10⁻¹⁶ Ω m² in the ab plane and 269 along c, with a harmonic mean of 20.9."]}, "run_times": {"this_property": ["r²SCAN single point with band energies, 2 runs (8 atoms, 576 k-points): 24 s (bands at 72 k-points) and 29 s (bands at 176 k-points) on 4 vCPUs (Intel Xeon).", "r²SCAN single point with band energies, 3 runs (8 atoms, 576 k-points): from 7 s to 24 s (both of those: bands at 320 k-points) on 16 vCPUs, summing to 39 s.", "BoltzTraP2, band interpolation and Boltzmann transport, 3 runs (8 atoms, 4 bands): from 4 s (72 irreducible k-points) to 4 s (400 irreducible k-points) on 4 vCPUs (AMD EPYC), summing to 12 s.", "Together these used 15 vCPU-minutes."]}}